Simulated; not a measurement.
{"formula": "TiNbN2", "space_group": "P4/mmm", "property": "thermal expansion", "method": {"name": "harmonic phonons by finite displacements in r²SCAN", "program": "Our DFT code for the forces and phonopy 4.13 for the interpolation, with our own scripts for the force constants and sums", "known_error": "In our tests of r²SCAN, 11 of 136 crystals with a measured structure had an imaginary mode, and in 7 crystals whose lowest mode was at 20i to 73i cm⁻¹, VASP's lay within 9 cm⁻¹ of it."}, "notes": ["The electrons are smeared by 0.15 eV, which weakens any anomaly that comes from the Fermi surface.", "In a metal an imaginary mode can depend on the functional: in our test on a compound without moments, one of about 70i cm⁻¹ in r²SCAN was a real 75 in PBEsol.", "The k-points can move a metal's low modes far: in our tests a denser mesh raised one by half in one metal, and made a large imaginary one real in another.", "Wavevectors q are in the reciprocal axes of the conventional cell."], "caution": "The crystal's structure or ground state is in some doubt; see the notes after the results.", "structure": {"cell": {"a": 3.066, "c": 4.324}, "sites": [["Ti", "1a", 0, 0, 0], ["Nb", "1d", 0.5, 0.5, 0.5], ["N", "1b", 0, 0, 0.5], ["N", "1c", 0.5, 0.5, 0]], "relaxed_in": "r²SCAN", "starting_structure": "an ordered model of a disordered alloy, made by putting other elements into a structure from the Materials Project or the Crystallography Open Database and relaxing it with the learned potential PET-OMat"}, "values": {"mean_linear_expansion_at_300_K_1e-6_per_K": null}, "ground_state": {"method": "r²SCAN", "program": "our DFT code", "energy_above_hull_meV_per_atom": 119, "magnetic_order": "none"}, "notes_on_the_results": {"notes": ["No expansion was calculated, since the quasi-harmonic approximation needs every phonon to be real.", "There are imaginary modes at 1 of the 11 wavevectors that were calculated. The lowest calculated mode is 160i cm⁻¹ at q = (1/2, 3/8, 1/4). It has 82% of its kinetic energy on Nb and 14% on N, and moves the atoms mostly perpendicular to c. So the crystal, as calculated, would distort at 0 K, unless zero-point motion prevents it. Heat can make such a structure stable, which harmonic phonons can't show.", "The remaining notes are on the crystal's structure and ground state.", "Another structure of this formula, one from the Materials Project in space group R-3m, lies 20 meV per atom below the crystal."]}, "run_times": {"this_property": ["Our DFT code, r²SCAN single point, 2 runs (4 atoms): 11 s (4,000 k-points) and 16 s (9,600 k-points) on 4 vCPUs (Intel Xeon).", "Our DFT code, r²SCAN single point, 36 runs: from 13 s (4 atoms, 4,000 k-points) to 2.0 min (32 atoms, 432 k-points) on 16 vCPUs (AMD EPYC), summing to 24 min.", "phonopy, phonon spectrum and thermal properties from given force constants (4 atoms): 2 s on 4 vCPUs (AMD EPYC).", "phonopy, phonon density of states from given force constants (4 atoms): 2 s on 4 vCPUs (AMD EPYC).", "Together these used 6.3 vCPU-hours."]}}